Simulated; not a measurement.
{"material": "amorphous SiO₂/largely crystalline HfO₂ with an oxide layer of 50% B and 50% Pa, at 3.6×10¹⁴ cations/cm²", "family": "thinner and thicker dipole layers between amorphous silica and largely crystalline hafnia", "design": {"dopant": "Pa", "codopant": "B", "share": 50, "cations": 4}, "added_cations_1e14_per_cm2": {"B": 1.81, "Pa": 1.81}, "method": "Learned potentials made this structure. NEP89 quenched the two films, and PET-MAD relaxed them, and then, with every mass set to 25 u, melted the middle of the stack at 5000 K, held it at 3200 K for 4.5 ps, cooled it to 1400 K in 9 ps and then to 100 K, and relaxed it. r²SCAN at 500 eV (PAW, Γ point, dipole correction) then relaxed it for up to 12 steps, towards 0.12 eV/Å. Atoms tagged 0 stayed where the potentials put them, and those tagged 2 moved as one body. The undoped stacks' and crystalline oxides' values were calculated beforehand in the DFT code, with the same PAW files. A threshold shift is the vacuum step of a blank, which is the same stack with a layer of HfO₂, less this stack's. The blank's layer has as many cations as this one. What HSE06 adds to the blank is taken from a blank with eight. No cell was tested for whether bonds still join the silica to the hafnia.", "check_against_measurements": "At this dose the method failed its check. With La, Al and Y, mean shifts from the blank were 0.165 V off, where predicting no shift gives 0.166, though the three came out in the measured order. From the stack with no layer, which wasn't the check's zero, they were 0.05 V off. The measured values were interpolated or scaled from other doses, and the other elements and quantities are unchecked at this one. No measured shift was compared for B. No measured shift was compared for Pa.", "limits": "There is no silicon channel, gate metal or fixed charge, and the layer was put at the interface by hand. The potentials have no explicit long-range electrostatics. PET-MAD's energies favour large dipoles more than r²SCAN's do, so it probably exaggerates differences between layers. The slab's free faces can set its gap. The melt's height is fixed by an assumed volume for each oxide, which the added thickness mostly repeats.", "note": "This is one small glass. Its step scatters from glass to glass by 0.6 to 1.2 V, depending on the layer, so only the mean of many is a prediction. A state's shares are as the DFT code divides it among the atoms, and another division would give other shares.", "zero_of_the_shifts": "The blank only adds HfO₂ to HfO₂, which should shift nothing, yet its vacuum step lies 0.21 ± 0.05 V from that of the stack with no layer, for an unknown cause. So the zero of these shifts is unsure by about that much, and those from the blank were mostly more negative than the measured ones.", "threshold_shift_of_all_cells_V": {"mean": -0.231, "standard_error": 0.065, "cells": 126, "mean_from_the_stack_with_no_layer": -0.014}, "r2SCAN": {"vacuum_step_hafnia_less_silica_eV": -0.606, "slab_gap_eV": 2.47, "highest_filled_state_shares": {"O": 0.96, "Si": 0.0, "Hf": 0.04, "Pa": 0.0, "B": 0.0}, "lowest_empty_state_shares": {"O": 0.1, "Si": 0.0, "Hf": 0.0, "Pa": 0.89, "B": 0.0}, "threshold_shift_V": -0.054, "largest_force_left_eV_per_angstrom": 0.095, "dopants": {"B": {"effective_coordination_number": 2.94, "oxygen_bond_angstrom": 1.368, "share_of_its_oxygens_on_Si": 0.17, "share_of_its_oxygens_on_Hf": 0.67}, "Pa": {"effective_coordination_number": 5.19, "oxygen_bond_angstrom": 2.172, "share_of_its_oxygens_on_Si": 0.36, "share_of_its_oxygens_on_Hf": 0.64}}, "Si_O_Si_bridges": 43, "oxygens_on_one_Si": 10, "O_O_bonds": 0}, "structure_from_the_learned_potentials": {"cell_angstrom": [10.5, 10.5, 28.0], "elements": "O O Si O O Si O O O O Si Si O Si O O Si Si Si O Si O O O Si Si O O O O Si Si O O O O Si O O O O O Si O Si Si O Si O O O O Si O O O O O O O O Si O Si Si Si O O Si O O O O O Hf O O O O O O Hf Hf Hf Hf O Hf Hf O O O O O O O Hf O Hf O O O O O O Hf O Hf Hf O O Hf O Hf O O O O O Hf Hf Hf O O Hf O O O Hf O O O Hf Hf O O Hf O O O O Hf Hf O O O Pa O O B O Pa O B O O O", "tags": "100111001101111001110010100101000110100000010100001100010110011111110101211221212111122111112222212112211222112221221111111122221112212212112222111111111111", "positions_angstrom": [[10.411, 5.79, 10.789], [4.109, 6.675, 7.618], [1.584, 4.051, 8.141], [9.804, 1.28, 11.274], [7.798, 6.248, 10.454], [1.157, 4.781, 11.152], [2.352, 7.379, 5.864], [8.678, 5.124, 7.758], [4.274, 2.129, 10.15], [8.834, 3.487, 9.89], [1.629, 8.667, 6.585], [9.038, 6.294, 11.489], [3.853, 7.372, 13.148], [1.89, 8.913, 9.763], [7.235, 10.332, 14.977], [1.655, 8.47, 8.211], [7.398, 9.168, 8.674], [2.653, 7.212, 12.098], [6.528, 10.416, 11.015], [5.699, 6.177, 11.972], [3.836, 0.393, 6.442], [2.869, 3.189, 7.673], [1.397, 7.995, 12.782], [0.127, 3.354, 7.976], [5.316, 6.744, 13.512], [7.943, 5.652, 6.394], [7.91, 9.407, 5.574], [0.445, 8.916, 10.497], [6.96, 10.434, 7.754], [2.849, 7.88, 10.603], [5.672, 6.67, 8.037], [6.789, 10.482, 6.133], [5.194, 10.15, 5.892], [2.52, 10.412, 9.966], [2.31, 5.654, 11.867], [5.534, 3.272, 6.799], [0.114, 8.663, 12.064], [0.074, 8.82, 6.097], [6.182, 8.06, 8.733], [6.534, 6.389, 6.706], [7.602, 4.289, 5.521], [2.514, 9.981, 6.191], [3.943, 3.288, 6.443], [5.1, 10.181, 10.287], [9.007, 8.393, 6.3], [6.216, 9.54, 14.031], [3.984, 0.674, 8.048], [2.973, 6.073, 6.612], [8.116, 2.613, 7.424], [3.692, 1.853, 5.689], [0.601, 3.644, 12.206], [1.742, 4.23, 9.759], [9.042, 3.619, 8.272], [3.614, 4.779, 5.789], [7.008, 1.477, 5.488], [1.531, 6.123, 18.082], [8.846, 6.849, 5.747], [4.142, 0.664, 16.894], [8.14, 3.401, 14.236], [8.65, 8.45, 7.898], [5.913, 5.393, 9.005], [3.941, 0.61, 9.629], [6.754, 1.544, 11.008], [4.082, 2.606, 14.037], [5.447, 2.535, 11.191], [6.355, 5.513, 10.625], [9.296, 7.727, 12.174], [6.269, 3.927, 11.041], [7.038, 2.917, 6.258], [7.695, 9.686, 10.161], [1.665, 5.462, 7.363], [4.853, 2.322, 12.638], [0.448, 5.826, 22.505], [5.252, 7.719, 17.491], [2.547, 4.298, 18.222], [8.088, 7.567, 20.496], [5.368, 0.572, 20.692], [3.235, 3.971, 13.943], [8.132, 2.316, 22.451], [2.919, 8.471, 16.295], [0.442, 2.326, 22.51], [3.105, 10.251, 15.465], [2.961, 7.657, 18.136], [0.213, 2.128, 17.094], [5.431, 5.72, 16.903], [0.441, 9.329, 22.512], [6.84, 4.067, 22.078], [10.324, 7.538, 18.159], [9.284, 9.237, 18.818], [4.686, 9.915, 14.361], [4.03, 4.191, 16.84], [6.374, 7.905, 13.978], [8.088, 4.065, 20.493], [8.132, 9.312, 22.457], [5.367, 4.072, 20.688], [1.59, 7.577, 22.083], [0.118, 0.574, 20.694], [2.735, 0.716, 18.423], [2.838, 7.583, 20.496], [4.079, 2.283, 18.831], [6.543, 9.903, 12.484], [8.088, 0.564, 20.498], [5.367, 7.575, 20.69], [9.188, 2.297, 18.822], [8.273, 1.542, 15.231], [0.115, 7.577, 20.696], [4.252, 2.323, 20.977], [6.838, 7.568, 22.081], [9.317, 0.628, 16.751], [1.53, 3.638, 16.458], [1.588, 0.577, 22.086], [8.137, 5.811, 22.451], [9.503, 2.321, 20.98], [9.313, 3.764, 16.703], [5.691, 2.32, 22.505], [2.884, 9.328, 22.456], [5.263, 2.494, 15.125], [1.547, 2.393, 18.654], [8.234, 4.192, 18.332], [8.114, 0.343, 18.349], [1.378, 3.428, 14.453], [10.293, 10.013, 12.864], [4.19, 9.343, 18.813], [5.24, 2.468, 17.108], [2.839, 4.075, 20.492], [2.889, 5.827, 22.446], [2.886, 2.33, 22.454], [9.505, 5.821, 20.979], [6.265, 4.101, 17.997], [8.594, 5.244, 12.64], [4.022, 5.828, 18.73], [9.501, 9.324, 20.983], [6.837, 0.567, 22.083], [7.475, 5.725, 16.684], [5.695, 5.821, 22.502], [4.256, 5.824, 20.974], [1.403, 8.813, 18.495], [0.117, 4.072, 20.694], [10.42, 2.088, 14.976], [2.808, 1.573, 14.339], [1.593, 4.074, 22.081], [4.251, 9.324, 20.981], [5.69, 9.32, 22.509], [2.838, 0.581, 20.499], [1.584, 0.577, 16.782], [8.818, 3.081, 11.999], [9.337, 5.815, 18.865], [9.801, 7.094, 16.309], [9.599, 0.582, 12.419], [8.622, 1.151, 13.199], [8.95, 5.47, 15.196], [6.498, 9.688, 18.191], [5.412, 8.928, 18.13], [7.109, 1.753, 17.074], [5.315, 5.824, 14.853], [0.267, 5.114, 14.461]]}, "structure_after_r2SCAN": {"cell_angstrom": [10.5, 10.5, 28.0], "elements": "O O Si O O Si O O O O Si Si O Si O O Si Si Si O Si O O O Si Si O O O O Si Si O O O O Si O O O O O Si O Si Si O Si O O O O Si O O O O O O O O Si O Si Si Si O O Si O O O O O Hf O O O O O O Hf Hf Hf Hf O Hf Hf O O O O O O O Hf O Hf O O O O O O Hf O Hf Hf O O Hf O Hf O O O O O Hf Hf Hf O O Hf O O O Hf O O O Hf Hf O O Hf O O O O Hf Hf O O O Pa O O B O Pa O B O O O", "tags": "100111001101111001110010100101000110100000010100001100010110011111110101211221212111122111112222212112211222112221221111111122221112212212112222111111111111", "positions_angstrom": [[10.415, 5.791, 10.727], [4.109, 6.675, 7.618], [1.584, 4.051, 8.141], [9.97, 1.285, 11.361], [7.797, 6.223, 10.432], [1.134, 4.762, 11.114], [2.352, 7.379, 5.864], [8.678, 5.124, 7.758], [4.303, 2.143, 10.049], [8.82, 3.47, 9.88], [1.629, 8.667, 6.585], [9.045, 6.258, 11.452], [3.827, 7.282, 13.113], [1.888, 8.912, 9.762], [7.067, 10.202, 14.902], [1.655, 8.47, 8.211], [7.398, 9.168, 8.674], [2.638, 7.161, 12.057], [6.52, 10.372, 10.996], [5.663, 6.116, 11.904], [3.836, 0.393, 6.442], [2.869, 3.189, 7.673], [1.388, 7.928, 12.767], [0.127, 3.354, 7.976], [5.267, 6.613, 13.446], [7.943, 5.652, 6.394], [7.91, 9.407, 5.574], [0.444, 8.904, 10.495], [6.96, 10.434, 7.754], [2.843, 7.862, 10.584], [5.672, 6.67, 8.037], [6.789, 10.482, 6.133], [5.194, 10.15, 5.892], [2.517, 10.408, 9.97], [2.3, 5.608, 11.829], [5.534, 3.272, 6.799], [0.113, 8.617, 12.054], [0.074, 8.82, 6.097], [6.182, 8.06, 8.733], [6.534, 6.389, 6.706], [7.602, 4.289, 5.521], [2.514, 9.981, 6.191], [3.943, 3.288, 6.443], [5.1, 10.182, 10.252], [9.007, 8.393, 6.3], [6.095, 9.388, 13.936], [3.984, 0.674, 8.048], [2.973, 6.073, 6.612], [8.116, 2.613, 7.424], [3.692, 1.853, 5.689], [0.551, 3.637, 12.145], [1.759, 4.205, 9.746], [9.042, 3.619, 8.272], [3.614, 4.779, 5.789], [7.008, 1.477, 5.488], [1.438, 5.896, 17.865], [8.846, 6.849, 5.747], [3.962, 0.421, 16.645], [7.981, 3.219, 13.949], [8.65, 8.45, 7.898], [5.913, 5.393, 9.005], [3.933, 0.607, 9.618], [6.77, 1.502, 11.004], [3.998, 2.452, 13.895], [5.454, 2.5, 11.118], [6.368, 5.469, 10.597], [9.282, 7.698, 12.134], [6.306, 3.877, 11.014], [7.038, 2.917, 6.258], [7.722, 9.693, 10.146], [1.665, 5.462, 7.363], [4.791, 2.197, 12.508], [0.328, 5.55, 22.245], [5.144, 7.465, 17.244], [2.435, 4.031, 18.005], [7.968, 7.291, 20.236], [5.248, 0.296, 20.432], [3.169, 3.827, 13.805], [8.012, 2.039, 22.191], [2.799, 8.261, 16.056], [0.322, 2.05, 22.25], [2.918, 10.032, 15.195], [2.867, 7.416, 17.875], [0.109, 1.91, 16.84], [5.326, 5.448, 16.739], [0.321, 9.052, 22.252], [6.72, 3.79, 21.818], [10.248, 7.297, 17.991], [9.199, 8.996, 18.56], [4.552, 9.767, 14.151], [3.921, 3.91, 16.636], [6.31, 7.761, 13.961], [7.968, 3.788, 20.233], [8.012, 9.036, 22.197], [5.247, 3.796, 20.428], [1.47, 7.301, 21.823], [-0.002, 0.298, 20.434], [2.562, 0.402, 18.168], [2.718, 7.307, 20.236], [3.934, 1.997, 18.604], [6.489, 9.713, 12.403], [7.968, 0.287, 20.238], [5.247, 7.299, 20.43], [9.114, 2.042, 18.56], [8.134, 1.384, 15.05], [-0.005, 7.3, 20.436], [4.132, 2.046, 20.717], [6.718, 7.291, 21.821], [9.205, 0.424, 16.472], [1.408, 3.435, 16.267], [1.468, 0.3, 21.826], [8.017, 5.535, 22.191], [9.383, 2.045, 20.72], [9.116, 3.488, 16.398], [5.571, 2.044, 22.245], [2.764, 9.052, 22.196], [5.2, 2.282, 14.957], [1.42, 2.112, 18.408], [8.104, 3.905, 18.096], [8.018, 0.08, 18.094], [1.29, 3.284, 14.236], [10.34, 9.949, 12.894], [4.1, 9.09, 18.557], [5.107, 2.187, 16.933], [2.719, 3.798, 20.232], [2.769, 5.551, 22.186], [2.766, 2.054, 22.194], [9.385, 5.544, 20.719], [6.131, 3.844, 17.814], [8.619, 5.195, 12.593], [3.923, 5.574, 18.482], [9.381, 9.047, 20.723], [6.717, 0.291, 21.823], [7.384, 5.488, 16.536], [5.575, 5.544, 22.242], [4.136, 5.547, 20.714], [1.35, 8.623, 18.283], [-0.003, 3.795, 20.434], [10.317, 1.946, 14.672], [2.715, 1.43, 14.139], [1.473, 3.798, 21.821], [4.131, 9.048, 20.721], [5.57, 9.044, 22.249], [2.718, 0.305, 20.239], [1.418, 0.336, 16.501], [8.75, 2.964, 11.964], [9.252, 5.522, 18.598], [9.68, 6.965, 16.144], [9.638, 0.509, 12.42], [8.485, 0.927, 13.039], [8.856, 5.342, 15.071], [6.396, 9.441, 17.915], [5.307, 8.68, 17.868], [7.007, 1.562, 16.934], [5.28, 5.586, 14.691], [0.177, 4.986, 14.428]]}, "run_times": ["melt and quench of 2 cells with the learned potential PET-MAD, 64 runs (156 atoms): 2,902 to 4,770 s each on 4 vCPUs (AMD EPYC).", "r²SCAN relaxation, 127 runs (156 atoms): 248 to 3,036 s each on 16 vCPUs (AMD EPYC, Intel Xeon).", "HSE06 single point, 4 runs (156 atoms): 382 to 562 s each on 16 vCPUs (AMD EPYC)."]}